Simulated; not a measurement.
{"formula": "C15H8Br2O3", "space_group": "P-1", "property": "refractive index and optical absorption", "method": {"name": "r²SCAN+rVV10 by independent particles, moved to HSE06's gap, without excitons, local fields, phonons or spin–orbit coupling", "program": "dft", "known_error": "In our tests on three crystals of molecules or rare-gas atoms the refractive index was 6 to 9% too high, partly because their relaxed cells are denser than the measured ones."}, "notes": ["Local fields, which are strong in a molecule or a molecular ion, would lower the index most along its bonds, and can halve the birefringence, though they hardly changed a carbonate's.", "The onsets rest on HSE06's gap, which is too narrow in such crystals, and leave out excitons, which lower a real edge and so take back much of that error, or reverse it. In our two tests, that gap lay 0.3 and 0.4 eV above the measured edge of absorption.", "Coordinates of k are in the reciprocal axes of the conventional cell.", "The remaining notes are on the crystal's structure and ground state.", "In a crystal of molecules, the gap in r²SCAN+rVV10 was typically 35 to 45% narrower than by G₀W₀ in our tests."], "values": {"refractive_index_at_long_wavelengths": 1.91, "electronic_permittivity": 3.71, "refractive_index_at_589_nm": 2.02, "refractive_index_at_589_nm_by_polarisation": {"at 14° from a": 1.57, "at 19° from b": 2.02, "at 15° from c": 2.48}, "birefringence_at_long_wavelengths": 0.691, "birefringence_at_589_nm": 0.909, "abbe_number": 7.9, "onset_of_direct_absorption_at_1_per_μm_eV": 3.09, "onset_above_band_gap_eV": 0.06, "onset_of_direct_absorption_at_10_per_μm_eV": 3.19, "direct_absorption_at_589_nm_per_μm": 0, "efficiency_of_an_ideal_solar_cell_0.5_μm_thick_by_direct_absorption_percent": 3.5}, "structure": {"cell": {"a": 6.762, "b": 6.786, "c": 14.703, "alpha": 91.71, "beta": 101.79, "gamma": 99.02}, "sites": [["C", "2i", 0.1834, 0.1609, 0.3424], ["C", "2i", 0.2099, 0.2343, 0.2579], ["C", "2i", 0.2065, 0.2953, 0.4184], ["C", "2i", 0.1981, 0.3236, 0.7695], ["C", "2i", 0.213, 0.392, 0.8609], ["C", "2i", 0.229, 0.4671, 0.7066], ["C", "2i", 0.2606, 0.4374, 0.2472], ["C", "2i", 0.2572, 0.501, 0.4097], ["C", "2i", 0.2587, 0.5973, 0.8867], ["C", "2i", 0.2845, 0.5697, 0.3234], ["C", "2i", 0.2694, 0.616, 0.5798], ["C", "2i", 0.2756, 0.6725, 0.7326], ["C", "2i", 0.2862, 0.6545, 0.4866], ["C", "2i", 0.2913, 0.7412, 0.8247], ["C", "2i", 0.3027, 0.7666, 0.6499], ["H", "2i", 0.15, 0.0021, 0.3505], ["H", "2i", 0.165, 0.1658, 0.7483], ["H", "2i", 0.1865, 0.238, 0.4844], ["H", "2i", 0.1902, 0.2866, 0.9132], ["H", "2i", 0.2825, 0.4897, 0.1805], ["H", "2i", 0.3272, 0.7287, 0.3174], ["H", "2i", 0.3292, 0.8987, 0.8464], ["H", "2i", 0.3685, 0.9692, 0.5753], ["O", "2i", 0.2232, 0.4304, 0.6146], ["O", "2i", 0.3315, 0.8358, 0.4716], ["O", "2i", 0.3524, 0.9601, 0.6413], ["Br", "2i", 0.1808, 0.0543, 0.153], ["Br", "2i", 0.2805, 0.6815, 0.0132]], "relaxed_in": "r²SCAN+rVV10", "starting_structure": "a measured one from the Crystallography Open Database"}, "ground_state": {"method": "r²SCAN+rVV10", "program": "dft", "energy_above_hull_meV_per_atom": 283, "magnetic_order": "none"}, "notes_on_the_results": {"notes": ["Every transition is moved up by 0.69 eV, which makes the least direct gap 3.08 eV, as in HSE06. The band gap in HSE06 is 3.02 eV, and without phonons nothing is absorbed between the two.", "The transition across r²SCAN+rVV10's least direct gap, at a point near k = (0.16, 0.38, 0.35), is weak: its Kane energy 2|p|²/m is 0.09 eV, as a mean over polarisations. The first transition at that point whose mean Kane energy is 1 eV or more lies 2.39 eV higher.", "Some polarisation reaches 1 per μm at 3.08 eV, and at 3.54 eV all of them do, a spread of 0.47 eV. The first polarisation lies nearly perpendicular to the ab plane and the last nearly perpendicular to the bc plane, 81° apart.", "Up to 10 eV, the mean ε₂, smoothed by 0.1 eV, has peaks of 6.4 at 3.3 eV, 2.8 at 4.0 eV, 3.6 at 5.7 eV and 2.5 at 8.8 eV.", "The mean indices, the absorption, its onsets and the efficiency are from n and k averaged over the three principal polarisations, whose permittivities are the eigenvalues of the complex tensor. The electronic permittivity is the mean of those eigenvalues in the static limit, and so needn't be the mean index squared.", "Sunlight (AM1.5G) offers 1.7 mA/cm² above the band gap of 3.02 eV, of which a film 500 nm thick on a mirror, with no reflection at its front, absorbs 1.4 by direct transitions. With only the radiative loss of a perfect absorber with that gap, a film's efficiency would be 3.5%.", "The remaining notes are on the crystal's structure and ground state.", "Its volume ends 7% smaller than in the measured structure from which it began. The calculation leaves out thermal and zero-point expansion."]}, "run_times": {"this_property": ["HSE06 single point with band energies (56 atoms, 18 k-points, bands at 8 k-points): 78 s on 32 vCPUs (Intel Xeon).", "r²SCAN+rVV10 single point with independent-particle optics (56 atoms, 32 k-points, 16-point k-mesh for the optics, 248 bands, k·p interpolation between the k-points): 96 s on 16 vCPUs (Intel Xeon).", "r²SCAN+rVV10 single point with independent-particle optics (56 atoms, 32 k-points, 1 k-point for the optics, 75 empty bands): 53 s on 16 vCPUs (Intel Xeon).", "Together these used 81 vCPU-minutes."]}}